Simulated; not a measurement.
{"material": "Cmcm ZrSi(001) on Pmmn CuTe(001)", "family": "joints between two conductors", "design": {"substrate": "CuTe", "film": "ZrSi", "fit": 1}, "method": "One abrupt interface between two stoichiometric slabs in vacuum, at 0 K, with the film strained to the substrate. Each crystal was relaxed beforehand in r²SCAN+rVV10 in VASP. The learned potential PET-MAD ranked its faces and endings, and with D3 chose the arrangement, and but for a ferromagnet set the film's thinning and inner displacements and each slab's far face, which DFT holds as they are. r²SCAN+rVV10 in our DFT code (PAW, 480 eV, dipole correction) relaxed up to 6 Å on each side of the interface, and the same atoms of each slab alone, for up to three pairs of endings. The values are those of the pair with the highest work of separation less what its two cuts cost in the potential.", "check_against_measurements": {"summary": "The works were compared with published values for 30 pairs. The 6 pairs of solid elements, whose values rest on estimated surface energies, were 0.27 J/m² off (root mean square), but the 24 of a metal on a carbide, nitride or boride, mostly measured as liquid drops and then raised by 28% (the median by which the solid metals' calculated surface energies exceed their liquids' measured surface tensions), were 1.3 J/m² too high on average, and their differences hardly beat predicting none (1.15 against 1.26 J/m²). The work functions of 41 faces, nearly all of elements, were 0.31 eV off, and 0.11 eV too low on average. Works between other compounds, and the distance, are unchecked. About a fifth of the library was added after this comparison: most of its magnets, ordered alloys and semimetals, every crystal of over 24 atoms, and those with Pr, Nd or a noble gas.", "properties": {"work of separation": {"bar": "missed, with an error in a change of 1.18 J/m², against a bar of 0.45 and 1.44 for predicting no change", "least_change_taken_as_resolved": "1.45 J/m²"}, "contact potential": {"bar": "missed, with an error in a change of 0.41 eV, against a bar of 0.30 and 0.82 for predicting no change", "least_change_taken_as_resolved": "0.45 eV"}}}, "warnings": ["Nothing tests whether the two crystals would react, or whether this interface could be grown. Other faces, endings or oxygen contents can give very different values."], "substrate": {"formula": "CuTe", "space_group": "Pmmn", "lattice_lengths_A": [3.195, 3.984, 7.101], "face": "(001)", "cells_in_the_ending": 1, "outer_planes_before_relaxing": "Te, Cu at 1.7 Å, Cu at 2.2 Å", "bare_work_function_eV": 4.74}, "film": {"formula": "ZrSi", "space_group": "Cmcm", "lattice_lengths_A": [3.763, 9.933, 3.751], "face": "(001)", "cells_in_the_ending": 1, "outer_planes_before_relaxing": "ZrSi, ZrSi at 1.9 Å", "bare_work_function_eV": 3.62}, "fit": "6 cells of ZrSi(001) on 9 of CuTe(001), with [310] along [2-10], in 114.6 Å² and 156 atoms; the film is strained by +2.1% and +0.1% in the plane and −0.4% along its normal", "values": {"work_of_separation_J_per_m2": 0.96, "shortest_distance_across_A": 2.88, "contact_potential_eV": -1.11}, "standard_errors": {}, "definitions": {"work_of_separation_J_per_m2": "The energy to part the interface into two relaxed slabs, with the film still strained.", "shortest_distance_across_A": "The shortest distance between an atom of the substrate and one of the film.", "contact_potential_eV": "The film's work function less the substrate's, on the bare faces that join."}, "search": ["the learned potential PET-MAD, with D3's dispersion, relaxed 32 placings, and has a work of separation of 1.29 J/m² for this one", "CuTe ends, before relaxing and in one cell of its face, in Te, Cu at 1.7 Å, Cu at 2.2 Å", "ZrSi ends, before relaxing and in one cell of its face, in ZrSi, ZrSi at 1.9 Å"], "other_endings": [], "bonding": "shortest distance across 2.88 Å (Si–Te, the film's atom first); contacts within 1.17 times their covalent radii and 0.7 Å of both atoms' shortest: Si–Te 1.7 per nm² at 2.88–2.91 Å, Zr–Te 10.5 per nm² at 2.90–3.57 Å", "structure": {"cell_A": [[-6.39, 3.984, 0.0], [-9.585, -11.953, 0.0], [0.0, 0.0, 38.4]], "symbols": "Te Cu Cu Te Te Cu Cu Te Te Cu Cu Te Te Cu Cu Te Te Cu Cu Te Te Cu Cu Te Te Cu Cu Te Te Cu Cu Te Te Cu Cu Te Te Cu Cu Te Te Cu Cu Te Te Cu Cu Te Te Cu Cu Te Te Cu Cu Te Te Cu Cu Te Te Cu Cu Te Te Cu Cu Te Te Cu Cu Te Zr Si Zr Si Zr Si Zr Si Zr Si Zr Si Zr Si Zr Si Zr Si Zr Si Zr Si Zr Si Zr Si Zr Si Zr Si Zr Si Zr Si Zr Si Zr Si Zr Si Zr Si Zr Si Zr Si Zr Si Zr Si Zr Si Zr Si Zr Si Zr Si Zr Si Zr Si Zr Si Zr Si Zr Si Zr Si Zr Si Zr Si Zr Si Zr Si Zr Si Zr Si Zr Si", "substrate_atoms": 72, "positions_from_the_learned_potential_A": [[-11.18, -7.98, 6.94], [-11.18, -5.99, 8.6], [-12.77, -7.98, 9.12], [-12.78, -5.98, 10.77], [-11.24, -7.97, 13.62], [-11.21, -5.99, 15.29], [-12.78, -7.92, 15.77], [-12.82, -6.01, 17.53], [-7.99, -7.98, 6.94], [-7.99, -5.99, 8.6], [-9.58, -7.98, 9.12], [-9.59, -5.98, 10.77], [-7.95, -7.99, 13.65], [-8.1, -6.01, 15.25], [-9.64, -7.94, 15.69], [-9.64, -6.03, 17.52], [-7.99, -4.0, 6.94], [-7.99, -2.01, 8.6], [-9.58, -3.99, 9.12], [-9.59, -2.0, 10.77], [-7.86, -3.88, 13.91], [-7.96, -2.01, 15.69], [-9.57, -3.97, 15.94], [-9.84, -2.19, 17.87], [-11.18, -4.0, 6.94], [-11.18, -2.01, 8.6], [-12.77, -3.99, 9.12], [-6.39, -5.98, 10.77], [-11.1, -3.94, 13.77], [-11.19, -2.02, 15.49], [-6.41, -7.99, 15.78], [-6.63, -6.09, 17.55], [-4.79, -4.0, 6.94], [-4.79, -2.01, 8.6], [-6.38, -3.99, 9.12], [-6.39, -2.0, 10.77], [-4.67, -3.93, 14.02], [-4.68, -2.0, 15.73], [-6.3, -3.98, 16.11], [-6.38, -2.1, 17.92], [-4.79, -0.01, 6.94], [-4.79, 1.98, 8.6], [-6.38, -0.01, 9.12], [-6.39, 1.98, 10.77], [-4.82, -0.08, 14.02], [-4.71, 2.04, 15.4], [-6.34, -0.05, 16.24], [-6.1, 2.11, 17.73], [-7.99, -0.01, 6.94], [-7.99, 1.98, 8.6], [-9.58, -0.01, 9.12], [-3.2, -2.0, 10.77], [-7.97, -0.02, 14.08], [-7.84, 2.0, 15.63], [-9.56, -0.05, 16.29], [-2.93, -1.95, 17.91], [-1.6, -0.01, 6.94], [-11.18, -9.97, 8.6], [-3.19, -0.01, 9.12], [-3.2, 1.98, 10.77], [-1.64, -0.07, 13.89], [-11.22, -9.92, 15.3], [-3.13, -0.02, 16.13], [-12.67, -9.82, 17.66], [-14.38, -7.98, 6.94], [-14.38, -5.99, 8.6], [-6.38, 3.98, 9.12], [-9.59, -9.97, 10.77], [-14.48, -7.98, 13.74], [-8.02, -9.94, 15.33], [-9.56, -11.88, 15.99], [-9.61, -9.72, 17.56], [-13.09, -8.24, 31.26], [-3.05, 0.77, 31.46], [-5.05, 1.28, 29.57], [-15.07, -7.9, 29.52], [-13.09, -8.26, 27.66], [-3.08, 0.95, 27.67], [-5.05, 1.29, 25.82], [-15.07, -7.91, 25.82], [-13.09, -8.25, 23.96], [-3.07, 0.95, 23.96], [-5.03, 1.29, 22.1], [-15.06, -7.94, 22.09], [-13.11, -8.15, 20.18], [-3.07, 0.85, 20.24], [-0.84, -0.94, 31.26], [-6.78, 0.11, 31.46], [-8.78, 0.62, 29.57], [-2.82, -0.6, 29.52], [-0.84, -0.96, 27.66], [-6.8, 0.28, 27.67], [-8.78, 0.62, 25.82], [-2.82, -0.61, 25.82], [-0.84, -0.95, 23.97], [-6.79, 0.29, 23.98], [-8.77, 0.62, 22.12], [-2.82, -0.62, 22.13], [-0.91, -0.93, 20.23], [-6.77, 0.22, 20.29], [-8.3, -2.27, 31.26], [-7.84, -5.21, 31.46], [-9.84, -4.69, 29.57], [-10.28, -1.93, 29.52], [-8.3, -2.28, 27.66], [-7.87, -5.03, 27.67], [-9.84, -4.69, 25.82], [-10.28, -1.93, 25.82], [-8.3, -2.28, 23.97], [-7.88, -5.04, 23.95], [-9.86, -4.68, 22.09], [-10.27, -1.92, 22.09], [-8.24, -2.2, 20.27], [-7.87, -5.06, 20.25], [-4.57, -1.6, 31.26], [-4.12, -4.54, 31.46], [-6.12, -4.03, 29.57], [-6.55, -1.26, 29.52], [-4.57, -1.62, 27.66], [-4.14, -4.37, 27.67], [-6.12, -4.02, 25.82], [-6.55, -1.27, 25.82], [-4.57, -1.61, 23.98], [-4.14, -4.37, 23.97], [-6.12, -4.03, 22.12], [-6.53, -1.26, 22.13], [-4.59, -1.56, 20.26], [-4.12, -4.39, 20.28], [-5.63, -6.92, 31.26], [-11.57, -5.87, 31.46], [-13.57, -5.36, 29.57], [-7.61, -6.58, 29.52], [-5.63, -6.93, 27.66], [-11.6, -5.69, 27.67], [-13.57, -5.35, 25.82], [-7.62, -6.58, 25.82], [-5.65, -6.92, 23.95], [-11.61, -5.7, 23.94], [-13.59, -5.35, 22.05], [-7.63, -6.58, 22.05], [-5.61, -6.79, 20.2], [-11.59, -5.76, 20.22], [-9.36, -7.58, 31.26], [-8.91, -10.52, 31.46], [-10.91, -10.01, 29.57], [-11.34, -7.24, 29.52], [-9.36, -7.6, 27.66], [-8.93, -10.34, 27.67], [-10.91, -10.0, 25.82], [-11.34, -7.25, 25.82], [-9.37, -7.59, 23.95], [-8.93, -10.35, 23.94], [-10.91, -10.01, 22.07], [-11.34, -7.25, 22.07], [-9.41, -7.5, 20.17], [-8.95, -10.49, 20.2]], "relaxed_positions_A": [[-11.18, -7.98, 6.94], [-11.18, -5.99, 8.6], [-12.77, -7.98, 9.12], [-12.78, -5.98, 10.77], [-11.25, -7.98, 13.62], [-11.19, -5.99, 15.26], [-12.73, -7.92, 15.81], [-12.8, -6.02, 17.55], [-7.99, -7.98, 6.94], [-7.99, -5.99, 8.6], [-9.58, -7.98, 9.12], [-9.59, -5.98, 10.77], [-7.97, -8.01, 13.69], [-8.16, -6.03, 15.24], [-9.69, -7.98, 15.72], [-9.65, -6.06, 17.53], [-7.99, -4.0, 6.94], [-7.99, -2.01, 8.6], [-9.58, -3.99, 9.12], [-9.59, -2.0, 10.77], [-7.85, -3.88, 13.97], [-8.01, -2.05, 15.77], [-9.61, -4.01, 15.97], [-9.85, -2.26, 17.88], [-11.18, -4.0, 6.94], [-11.18, -2.01, 8.6], [-12.77, -3.99, 9.12], [-6.39, -5.98, 10.77], [-11.13, -3.92, 13.79], [-11.21, -2.04, 15.52], [-6.4, -8.02, 15.8], [-6.65, -6.15, 17.55], [-4.79, -4.0, 6.94], [-4.79, -2.01, 8.6], [-6.38, -3.99, 9.12], [-6.39, -2.0, 10.77], [-4.65, -3.94, 14.1], [-4.69, -2.02, 15.82], [-6.3, -3.99, 16.18], [-6.38, -2.13, 17.98], [-4.79, -0.01, 6.94], [-4.79, 1.98, 8.6], [-6.38, -0.01, 9.12], [-6.39, 1.98, 10.77], [-4.79, -0.12, 14.13], [-4.58, 2.02, 15.43], [-6.35, -0.08, 16.36], [-6.02, 2.11, 17.78], [-7.99, -0.01, 6.94], [-7.99, 1.98, 8.6], [-9.58, -0.01, 9.12], [-3.2, -2.0, 10.77], [-7.96, -0.06, 14.2], [-7.78, 1.99, 15.7], [-9.57, -0.06, 16.41], [-2.9, -1.96, 17.97], [-1.6, -0.01, 6.94], [-11.18, -9.97, 8.6], [-3.19, -0.01, 9.12], [-3.2, 1.98, 10.77], [-1.59, -0.12, 13.96], [-11.27, -9.94, 15.29], [-3.08, -0.04, 16.22], [-12.6, -9.82, 17.72], [-14.38, -7.98, 6.94], [-14.38, -5.99, 8.6], [-6.38, 3.98, 9.12], [-9.59, -9.97, 10.77], [-14.46, -8.0, 13.78], [-7.99, -9.95, 15.34], [-9.48, -11.9, 16.05], [-9.6, -9.77, 17.57], [-13.1, -8.22, 31.38], [-3.07, 0.79, 31.58], [-5.07, 1.3, 29.68], [-15.08, -7.88, 29.63], [-13.1, -8.24, 27.78], [-3.09, 0.97, 27.79], [-5.07, 1.31, 25.93], [-15.08, -7.89, 25.93], [-13.11, -8.23, 24.05], [-3.08, 0.96, 24.07], [-5.06, 1.29, 22.19], [-15.09, -7.93, 22.17], [-13.13, -8.12, 20.26], [-3.09, 0.86, 20.33], [-0.86, -0.92, 31.38], [-6.79, 0.13, 31.58], [-8.79, 0.64, 29.68], [-2.84, -0.58, 29.63], [-0.86, -0.94, 27.78], [-6.82, 0.3, 27.79], [-8.79, 0.64, 25.93], [-2.84, -0.59, 25.93], [-0.86, -0.92, 24.07], [-6.81, 0.29, 24.08], [-8.79, 0.62, 22.23], [-2.84, -0.61, 22.21], [-0.93, -0.9, 20.27], [-6.83, 0.24, 20.37], [-8.31, -2.25, 31.38], [-7.86, -5.19, 31.58], [-9.86, -4.67, 29.68], [-10.29, -1.91, 29.63], [-8.31, -2.26, 27.78], [-7.88, -5.01, 27.79], [-9.86, -4.67, 25.93], [-10.29, -1.91, 25.93], [-8.32, -2.25, 24.07], [-7.89, -5.03, 24.07], [-9.86, -4.68, 22.2], [-10.28, -1.91, 22.17], [-8.28, -2.17, 20.31], [-7.87, -5.03, 20.34], [-4.58, -1.58, 31.38], [-4.13, -4.52, 31.58], [-6.13, -4.01, 29.68], [-6.56, -1.24, 29.63], [-4.58, -1.6, 27.78], [-4.16, -4.35, 27.79], [-6.13, -4.0, 25.93], [-6.57, -1.25, 25.93], [-4.59, -1.59, 24.08], [-4.16, -4.36, 24.08], [-6.12, -4.01, 22.23], [-6.56, -1.25, 22.21], [-4.62, -1.53, 20.31], [-4.15, -4.36, 20.35], [-5.65, -6.9, 31.38], [-11.59, -5.85, 31.58], [-13.59, -5.34, 29.68], [-7.63, -6.56, 29.63], [-5.65, -6.91, 27.78], [-11.61, -5.67, 27.79], [-13.59, -5.33, 25.93], [-7.63, -6.56, 25.93], [-5.66, -6.89, 24.05], [-11.61, -5.69, 24.06], [-13.6, -5.35, 22.15], [-7.62, -6.57, 22.14], [-5.61, -6.75, 20.26], [-11.58, -5.74, 20.31], [-9.38, -7.56, 31.38], [-8.92, -10.5, 31.58], [-10.92, -9.99, 29.68], [-11.36, -7.22, 29.63], [-9.38, -7.58, 27.78], [-8.95, -10.32, 27.79], [-10.92, -9.98, 25.93], [-11.36, -7.23, 25.93], [-9.38, -7.56, 24.05], [-8.94, -10.34, 24.05], [-10.92, -10.0, 22.16], [-11.35, -7.24, 22.16], [-9.4, -7.44, 20.27], [-8.94, -10.45, 20.29]], "largest_force_eV_per_A": 0.033}, "run_times": ["structure search with the learned potential PET-MAD and D3 (156 atoms): 192 s on 16 vCPUs (AMD EPYC).", "r²SCAN+rVV10 relaxation of a slab in our DFT code, 3 runs (72 to 156 atoms): 46 to 497 s each on 16 vCPUs (AMD EPYC).", "r²SCAN+rVV10 single point of a slab in our DFT code, 3 runs (72 to 156 atoms): 39 to 253 s each on 16 vCPUs (AMD EPYC)."]}